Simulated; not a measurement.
{"formula": "La6NTe5", "space_group": "C2/m", "property": "plasma frequency and Fermi velocity", "method": {"name": "r²SCAN+rVV10", "program": "The DFT code and BoltzTraP2 26.3.1", "known_error": "In our tests on 28 metals, its plasma frequencies missed the measured ones by 13% in the median and were mostly too high, most of all in the magnets Fe and FeSn, at 1.7 and 2.6 times the measured."}, "notes": ["BoltzTraP2 interpolated the bands from 1241 irreducible k-points. The sums over the Fermi surface are at 300 K, without spin–orbit coupling. The plasma frequency is Drude's, unscreened. All electrons are taken to have one mean free path λ, which isn't calculated. Correlations that make electrons heavier are left out."], "structure": {"cell": {"a": 7.746, "b": 13.311, "c": 7.629, "beta": 109.39}, "sites": [["La", "4i", 0.2123, 0, 0.7647], ["La", "8j", 0.2113, 0.1426, 0.2128], ["N", "2a", 0, 0, 0], ["Te", "2d", 0, 0.5, 0.5], ["Te", "4g", 0, 0.3366, 0], ["Te", "4h", 0, 0.1833, 0.5]], "relaxed_in": "r²SCAN+rVV10", "starting_structure": "a calculated one from the Alexandria database"}, "values": {"plasma_frequency_eV": 2.66, "rms_fermi_velocity_1e5_m_per_s": 3.57, "resistivity_times_mean_free_path_1e-16_ohm_m2": 25.9, "lowest_plasma_frequency_eV": 2.55, "highest_plasma_frequency_eV": 2.84, "resistivity_times_mean_free_path_along_best_axis_1e-16_ohm_m2": 23.7, "resistivity_times_mean_free_path_along_worst_axis_1e-16_ohm_m2": 27.4}, "ground_state": {"method": "r²SCAN+rVV10", "program": "dft", "energy_above_hull_meV_per_atom": 93, "magnetic_order": "none"}, "notes_on_the_results": {"notes": ["The plasma frequency is 2.84 eV at 19° from a, 2.58 at 19° from the normal to the ab plane and 2.55 along b, with a root mean square of 2.66. On their own k-mesh, these sums have 0.66 states per eV and atom at the Fermi level.", "The resistivity times λ is 23.7 × 10⁻¹⁶ Ω m² at 2° from a, 27.1 along b and 27.4 at 2° from the normal to the ab plane, with a harmonic mean of 25.9."]}, "run_times": {"this_property": ["r²SCAN+rVV10 single point with band energies, 7 runs (12 atoms, 5×5×5 k-mesh): from 19 s (bands at 68 k-points) to 83 s (bands at 1,241 k-points) on 16 vCPUs, summing to 4.9 min.", "BoltzTraP2, band interpolation and Boltzmann transport, 4 runs (12 atoms, 6 bands): from 2 s (68 irreducible k-points) to 7 s (1,241 irreducible k-points) on 4 vCPUs (AMD EPYC), summing to 14 s.", "Together these used 79 vCPU-minutes."]}}